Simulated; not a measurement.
{"formula": "Sr6PN2F3", "space_group": "C2/m", "property": "band gap", "method": {"name": "HSE06, without phonons or spin–orbit coupling, but for the values that name the coupling", "program": "dft", "known_error": "In our tests on 150 semiconductors to which it gave 1 to 4 eV, HSE06 missed the measured gap by 0.3 eV on average, and was up to about 1 eV too narrow in ionic ones."}, "notes": ["Coordinates of k are in the reciprocal axes of the conventional cell."], "structure": {"cell": {"a": 6.83, "b": 12.098, "c": 6.581, "beta": 106.78}, "sites": [["Sr", "4i", 0.3114, 0, 0.7759], ["Sr", "8j", 0.2442, 0.1848, 0.2261], ["P", "2a", 0, 0, 0], ["N", "4g", 0, 0.3345, 0], ["F", "2d", 0, 0.5, 0.5], ["F", "4h", 0, 0.1994, 0.5]], "relaxed_in": "r²SCAN", "starting_structure": "a calculated one from the Alexandria database"}, "values": {"band_gap_eV": 1.96, "gap_type": "indirect", "valence_top_at": "zone-boundary point k = (0, 1, 0)", "conduction_bottom_at": "Γ", "least_direct_gap_eV": 2.1, "least_direct_gap_at": "Γ", "band_gap_with_spin_orbit_eV": 1.96}, "ground_state": {"method": "r²SCAN", "program": "dft", "energy_above_hull_meV_per_atom": 91, "band_gap_eV": 1.45, "magnetic_order": "none"}, "notes_on_the_results": {"notes": ["Spin–orbit coupling doesn't change the gap in r²SCAN on this structure, and so is taken not to change HSE06's."]}, "run_times": {"this_property": ["HSE06 single point (12 atoms, 4×4×4 k-mesh): 17 s on 16 vCPUs (AMD EPYC).", "r²SCAN+SOC single point with band energies (12 atoms, 36 k-points, with a search for the band edges over many further k-points): 14 s on 16 vCPUs (AMD EPYC).", "Together these used 8.3 vCPU-minutes.", "Of these, the runs added for a study of the band edges with spin–orbit coupling (methods run: r²SCAN+SOC) used 3.7 vCPU-minutes.", "A calculation may also rest on runs that weren't added for it."]}}